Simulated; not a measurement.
{"formula": "C15H13NO3", "space_group": "P-1", "property": "orbital make-up of the electronic states", "method": {"name": "r²SCAN+rVV10, with Löwdin's projections of the states", "program": "our DFT code", "known_error": "In our tests on 61 crystals, our DFT code and VASP agreed within 0.05 eV on a centre and 1 point on a share nine times in ten, but another choice of orbitals often changes a share by 10 to 60% of itself, and typically moves a centre by 0.1 eV, or by 0.3 for an early metal's d and 0.7 for a metal's p."}, "notes": ["Our DFT code projects the states on free atoms' orbitals, made orthogonal by Löwdin's method, and our own script averages over energy, so counts and shares are approximate.", "A shell's centre is the mean energy of the middle 80% of its filled states, over all its element's atoms, and its marks are the means around their 10% and 90% points. Its count includes its share of the bonds, so a formally empty shell has one too.", "What a shell has below the lowest energy that is counted, as in the 2s bands of N, O and F, is left out, so its count can be short.", "Energies are from the valence-band top, and states are counted down to −12 eV. A shell may have gaps between its marks, so its centre is a mean and needn't be a level. Weight in a distant band can pull a mark far out, and the centre too.", "The shares of the highest filled and the lowest empty state are means over any states that are degenerate with them. Those within 0.3 eV can differ, since a flatter band nearby can outweigh that state.", "The rest of the states lies in shells that aren't named, such as most elements' outer s, or in no orbital, as between the atoms.", "The remaining notes are on the crystal's structure and ground state.", "In a crystal of molecules, the gap in r²SCAN+rVV10 was typically 35 to 45% narrower than by G₀W₀ in our tests."], "structure": {"cell": {"a": 5.281, "b": 9.723, "c": 12.07, "alpha": 71.16, "beta": 81.53, "gamma": 82.31}, "sites": [["C", "2i", 0.0213, 0.182, 0.3096], ["C", "2i", 0.011, 0.0073, 0.2071], ["C", "2i", 0.1294, 0.1173, 0.224], ["C", "2i", 0.1673, 0.3098, 0.6915], ["C", "2i", 0.2175, 0.0379, 0.7243], ["C", "2i", 0.2092, 0.8605, 0.6237], ["C", "2i", 0.2432, 0.6753, 0.019], ["C", "2i", 0.2644, 0.5327, 0.0946], ["C", "2i", 0.3281, 0.9699, 0.6411], ["C", "2i", 0.312, 0.4364, 0.6879], ["C", "2i", 0.3378, 0.1649, 0.7324], ["C", "2i", 0.3673, 0.782, 0.0371], ["C", "2i", 0.4129, 0.4976, 0.1873], ["C", "2i", 0.4633, 0.3967, 0.7915], ["C", "2i", 0.4894, 0.2541, 0.8676], ["H", "2i", -0.0154, 0.3039, 0.7474], ["H", "2i", 0.1164, 0.2646, 0.3257], ["H", "2i", 0.0959, 0.9566, 0.1407], ["H", "2i", 0.1311, 0.7042, 0.9451], ["H", "2i", 0.178, 0.5328, 0.6857], ["H", "2i", 0.1707, 0.4487, 0.0796], ["H", "2i", 0.3076, 0.1516, 0.1709], ["H", "2i", 0.2951, 0.8079, 0.5587], ["H", "2i", 0.3521, 0.8939, 0.9797], ["H", "2i", 0.4437, 0.4636, 0.6068], ["H", "2i", 0.4375, 0.3863, 0.2452], ["H", "2i", 0.5089, 0.0031, 0.5903], ["H", "2i", 0.5238, 0.1767, 0.6778], ["O", "2i", 0.1247, 0.6648, 0.4438], ["O", "2i", 0.2807, 0.3307, 0.493], ["O", "2i", 0.3768, 0.1432, 0.8518], ["N", "2i", 0.102, 0.3277, 0.5705]], "relaxed_in": "r²SCAN+rVV10", "starting_structure": "a measured one from the Crystallography Open Database"}, "values": {"filled_shells": {"C 2p": {"electrons_per_atom": 2.8, "centre_eV": -4.69, "lower_mark_eV": -9.2, "upper_mark_eV": -0.9}, "H 1s": {"electrons_per_atom": 0.7, "centre_eV": -5.52, "lower_mark_eV": -9.5, "upper_mark_eV": -2.9}, "O 2p": {"electrons_per_atom": 4.3, "centre_eV": -4.3, "lower_mark_eV": -8.9, "upper_mark_eV": -1.7}, "N 2p": {"electrons_per_atom": 1.8, "centre_eV": -8.31, "lower_mark_eV": -9.0, "upper_mark_eV": -6.6}}, "shares_within_0.3_eV_of_the_valence_band_top_percent": {"C 2p": 76, "O 2p": 21, "H 1s": 2, "the rest": 1}, "shares_within_0.3_eV_of_the_conduction_band_bottom_percent": {"O 2p": 53, "N 2p": 38, "C 2p": 5, "H 1s": 1, "the rest": 4}, "shares_of_the_highest_filled_state_percent": {"C 2p": 77, "O 2p": 19, "H 1s": 2, "the rest": 1}, "shares_of_the_lowest_empty_state_percent": {"O 2p": 52, "N 2p": 38, "C 2p": 6, "H 1s": 1, "the rest": 3}}, "ground_state": {"method": "r²SCAN+rVV10", "program": "our DFT code", "energy_above_hull_meV_per_atom": 291, "magnetic_order": "none"}, "notes_on_the_results": {"notes": ["The remaining notes are on the crystal's structure and ground state.", "Its volume ends 8% smaller than in the measured structure from which it began. The calculation leaves out thermal and zero-point expansion."]}, "run_times": {"this_property": ["Our DFT code, r²SCAN+rVV10 single point with density of states (64 atoms, 45 k-points, 330-point k-mesh for the density of states): 2.5 min on 16 vCPUs (Intel Xeon)."]}}